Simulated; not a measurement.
{"formula": "CsRbPd2O4", "space_group": "Amm2", "property": "plasma frequency and Fermi velocity", "method": {"name": "r²SCAN", "program": "The DFT code and BoltzTraP2 26.3.1", "known_error": "In our tests on 28 metals, its plasma frequencies missed the measured ones by 13% in the median and were mostly too high, most of all in the magnets Fe and FeSn, at 1.7 and 2.6 times the measured."}, "notes": ["BoltzTraP2 interpolated the bands from 9660 irreducible k-points. The sums over the Fermi surface are at 300 K, without spin–orbit coupling. The plasma frequency is Drude's, unscreened. All electrons are taken to have one mean free path λ, which isn't calculated. Correlations that make electrons heavier are left out.", "These are the figures of the magnetic order that is given, and can change much with that order.", "The remaining notes are on the crystal's structure and ground state.", "Without a U, r²SCAN can turn an insulating oxide or halide with moments into a metal.", "r²SCAN can give a metal moments that are too large, or that the real one lacks, and can choose the wrong order."], "caution": "Some of these results are doubtful; see the notes after them.", "structure": {"cell": {"a": 5.9, "b": 5.008, "c": 12.34}, "sites": [["Cs", "2a", 0, 0, 0], ["Rb", "2b", 0.5, 0, 0.3839], ["Pd", "2a", 0, 0, 0.6936], ["Pd", "2b", 0.5, 0, 0.689], ["O", "4c", 0.2472, 0, 0.5859], ["O", "4c", 0.2563, 0, 0.7965]], "relaxed_in": "r²SCAN", "starting_structure": "a calculated one from the Open Quantum Materials Database"}, "values": {"plasma_frequency_eV": 1.03, "rms_fermi_velocity_1e5_m_per_s": 2.58, "resistivity_times_mean_free_path_1e-16_ohm_m2": 138, "lowest_plasma_frequency_eV": 0.07, "highest_plasma_frequency_eV": 1.78, "resistivity_times_mean_free_path_along_best_axis_1e-16_ohm_m2": 46.3, "resistivity_times_mean_free_path_along_worst_axis_1e-16_ohm_m2": null, "spin_polarisation_of_current_percent": -100}, "ground_state": {"method": "r²SCAN", "program": "dft", "energy_above_hull_meV_per_atom": 51, "magnetic_order": "ferromagnetic", "kind_of_order_is_decided_in_this_method": false}, "notes_on_the_results": {"notes": ["The plasma frequency is 1.78 eV along a, 0.09 along c and 0.07 along b, with a root mean square of 1.03.", "The resistivity times λ is 46.3 × 10⁻¹⁶ Ω m² along a, 7000 along c and 14000 along b, with a harmonic mean of 138. A product of over 999 isn't given as a value, since it is only rough, and the k-mesh's noise can make it far too low.", "The mean plasma frequency is 0.00 eV for the majority spin and 1.03 eV for the minority spin, which add in squares. In these sums the two spins have 0.00 and 0.14 states per eV and atom. With one relaxation time, the current's spin polarisation is 100%, in favour of the minority spin.", "A plasma frequency under 0.2 eV may be mostly the k-mesh's noise.", "Its free electrons move almost only along one direction. Such a metal often opens a gap by a Peierls distortion, which needs a larger cell or less symmetry than the relaxation allows.", "In this method it has few carriers, whose number rests on a slight overlap of the bands, so these figures are only rough.", "The remaining notes are on the crystal's structure and ground state.", "The magnetic order is undecided, since the lowest states are too close to rank with confidence."]}, "run_times": {"this_property": ["r²SCAN single point with band energies, 25 runs (8 atoms, 576 k-points, spin-polarised): from 40 s (bands at 83 k-points) to 2.2 min (bands at 878 k-points) on 16 vCPUs (Intel Xeon), summing to 31 min.", "BoltzTraP2, band interpolation and Boltzmann transport, 4 runs (8 atoms, 8 bands): from 5 s (83 irreducible k-points) to 17 s (1,326 irreducible k-points) on 4 vCPUs (AMD EPYC), summing to 34 s.", "BoltzTraP2, band interpolation and Boltzmann transport, 2 runs (8 atoms, 8 bands): 27 s (3,545 irreducible k-points) and 6.5 min (9,660 irreducible k-points) on 32 vCPUs (AMD EPYC).", "Together these used 12 vCPU-hours."]}}